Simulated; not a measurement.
{"formula": "Mn3Fe", "space_group": "Pmm2", "property": "magnetic moments under pressure", "method": {"name": "r²SCAN, from cells of slightly less and more volume with the shape and atoms relaxed, at 0 K", "program": "dft", "known_error": "In our tests of r²SCAN on three strongly magnetic metals, the net moment's fall with pressure was within 12% of the measured one in two of them, but three times too small in YFe₂, and in 29 crystals whose d ln m/d ln V was 1 or more, another meta-GGA found no magnetic order in half, and typically differed by a factor of two in the rest."}, "notes": ["r²SCAN can give V, Cr or Mn moments that are too large, or that the real metal lacks, and may then make it far too soft. In one test, on ten metals in which a third or more of the atoms were of those elements and had at least 1 μB, three bulk moduli were 24 to 43% below the measured ones, and the rest within 18%.", "The remaining notes are on the crystal's structure and ground state.", "r²SCAN puts the magnetic metals Cr, Fe and Co too low in energy beside many of their compounds, so one that has been made can seem unstable, most of all where that element is among its competing phases.", "r²SCAN can give a metal moments that are too large, or that the real one lacks, and can choose the wrong order.", "r²SCAN's large moments on Mn made several metals' volumes over 5% too large in our tests."], "values": {"log_moment_slope_with_log_volume": 0.62, "hydrostatic_bulk_modulus_GPa": 90.2}, "structure": {"cell": {"a": 2.653, "b": 4.378, "c": 4.77}, "sites": [["Mn", "1a", 0, 0, 0], ["Mn", "1b", 0, 0.5, 0.3153], ["Mn", "1c", 0.5, 0, 0.5057], ["Fe", "1d", 0.5, 0.5, 0.8268]], "relaxed_in": "r²SCAN", "starting_structure": "a calculated one from the Alexandria database"}, "ground_state": {"method": "r²SCAN", "program": "dft", "energy_above_hull_meV_per_atom": 102, "magnetic_order": "antiferromagnetic"}, "notes_on_the_results": {"notes": ["With 2% less and more volume (steps of 0.02 in ln V), and the shape and atoms relaxed, in the same magnetic order, the pressure changes by +1.87 and −1.74 GPa, which is a bulk modulus of 90.2 GPa. Each 1% of volume changes a by 0.30%, b by 0.30% and c by 0.40%.", "The integral of the spin density's size, which is 3.64 μB per atom, changes by −1.27% when squeezed and by +1.20% when stretched, so d ln m/d ln V is 0.62.", "The remaining notes are on the crystal's structure and ground state.", "Another structure of this formula, one built by analogy with a form of FeNi₃, in space group P4/mmm, lies 53 meV per atom below the crystal."]}, "run_times": {"this_property": ["r²SCAN relaxation in a fixed cell, 6 runs (8 atoms, 792 k-points, spin-polarised): from 21 s (4 steps) to 41 s (3 steps) on 16 vCPUs, summing to 3.2 min."]}}